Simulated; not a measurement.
{"formula": "AgPaCl6", "space_group": "C2/m", "property": "refractive index and optical absorption", "method": {"name": "r²SCAN+rVV10 by independent particles, moved to HSE06's gap, without excitons, local fields, phonons or spin–orbit coupling", "program": "dft", "known_error": "In our tests on 54 crystals with direct gaps over 1.2 eV, it missed the refractive index measured below the gap by 3% on average, while Abbe numbers were about a quarter too high, and absorption near the edge was often only half the measured."}, "notes": ["Local fields would lower the index and the absorption most for light polarised perpendicular to its layers. In our tests on four layered semiconductors, that index less the one within the layers was 0.2 to 0.6 too high, so a large birefringence may be half the real one, and a small one many times too small or of the wrong sign. If p, d or f levels of Pa form a band edge, spin–orbit coupling mixes them, which can brighten a weak or forbidden transition, though not one that parity forbids, and can shrink the spread between polarisations. r²SCAN+rVV10 misplaces the f levels of Pa, so the transitions from or to them are unreliable.", "The onsets share the error of HSE06's gap. In our three tests on gaps that end in an empty f level, HSE06 without spin–orbit coupling lay 0 to 1.1 eV above the measured optical gap.", "Coordinates of k are in the reciprocal axes of the conventional cell.", "The remaining notes are on the crystal's structure and ground state.", "Few compounds of Pa have been made, so a missing competing phase is likelier than usual.", "Where empty 5f levels set the gap, that in r²SCAN+rVV10 can be far narrower than a hybrid functional's, and we haven't tested it against measurement.", "With spin–orbit coupling a gap in r²SCAN+rVV10 is usually too narrow, so it needn't be nearer the real one than the gap without."], "caution": "Some of these results are doubtful; see the notes after them.", "values": {"refractive_index_at_long_wavelengths": 1.93, "electronic_permittivity": 3.74, "refractive_index_at_589_nm": 2.01, "refractive_index_at_589_nm_by_polarisation": {"along b": 1.93, "at 30° from c": 2.02, "at 50° from a": 2.06}, "birefringence_at_long_wavelengths": 0.09, "birefringence_at_589_nm": 0.134, "abbe_number": 15, "onset_of_direct_absorption_at_1_per_μm_eV": 3.26, "onset_above_band_gap_eV": 0.29, "onset_of_direct_absorption_at_10_per_μm_eV": 3.32, "direct_absorption_at_589_nm_per_μm": 0, "efficiency_of_an_ideal_solar_cell_0.5_μm_thick_by_direct_absorption_percent": 2.5}, "structure": {"cell": {"a": 6.542, "b": 11.027, "c": 6.459, "beta": 109.96}, "sites": [["Ag", "2a", 0, 0, 0], ["Pa", "2d", 0, 0.5, 0.5], ["Cl", "4i", 0.2562, 0, 0.7328], ["Cl", "8j", 0.2342, 0.3327, 0.7456]], "relaxed_in": "r²SCAN+rVV10", "starting_structure": "a calculated one from the Open Quantum Materials Database"}, "ground_state": {"method": "r²SCAN+rVV10", "program": "dft", "energy_above_hull_meV_per_atom": 0, "magnetic_order": "none"}, "notes_on_the_results": {"notes": ["Every transition is moved up by 1.38 eV, which makes the least direct gap 2.98 eV, as in HSE06. That is also its band gap.", "The transition across r²SCAN+rVV10's least direct gap, at the zone-boundary point k = (0, 1, 0), is forbidden or nearly so: its Kane energy 2|p|²/m is under 0.01 eV. The first transition at that point whose mean Kane energy is 1 eV or more lies 1.81 eV higher.", "Some polarisation reaches 1 per μm at 3.25 eV, and at 3.66 eV all of them do, a spread of 0.42 eV. The first polarisation lies at 48° from c and the last at 34° from c, 82° apart.", "Up to 10 eV, the mean ε₂, smoothed by 0.1 eV, has 5 peaks, of which the lowest in energy and the most prominent are 1.7 at 3.4 eV, 4.0 at 4.6 eV, 4.9 at 8.1 eV and 3.7 at 9.2 eV.", "Sunlight (AM1.5G) offers 2.0 mA/cm² above the band gap of 2.98 eV, of which a film 500 nm thick on a mirror, with no reflection at its front, absorbs 1.0. With only the radiative loss of a perfect absorber with that gap, a film's efficiency would be 2.5%.", "Spin–orbit coupling, which is left out, narrows the least direct gap by 0.20 eV, and may move the onsets by as much."]}, "run_times": {"this_property": ["HSE06 single point with band energies (8 atoms, 36 k-points, bands at 5 k-points): 2.0 min on 16 vCPUs (Intel Xeon).", "r²SCAN+rVV10 single point with independent-particle optics (8 atoms, 84 k-points, 89 bands, k·p interpolation between the k-points): 73 s on 4 vCPUs (Intel Xeon).", "r²SCAN+rVV10 single point with independent-particle optics (8 atoms, 84 k-points, 1 k-point for the optics, 28 empty bands): 37 s on 4 vCPUs (Intel Xeon).", "Together these used 39 vCPU-minutes."]}}